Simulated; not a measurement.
{"formula": "BaPd2In9", "space_group": "P6/mmm", "property": "orbital make-up of the electronic states", "method": {"name": "r²SCAN, with Löwdin's projections of the states", "program": "our DFT code", "known_error": "In our tests on 61 crystals, our DFT code and VASP agreed within 0.05 eV on a centre and 1 point on a share nine times in ten, but another choice of orbitals often changes a share by 10 to 60% of itself, and typically moves a centre by 0.1 eV, or by 0.3 for an early metal's d and 0.7 for a metal's p."}, "notes": ["Our DFT code projects the states on free atoms' orbitals, made orthogonal by Löwdin's method, and our own script averages over energy, so counts and shares are approximate.", "A shell's centre is the mean energy of the middle 80% of its filled states, over all its element's atoms, and its marks are the means around their 10% and 90% points. Its count includes its share of the bonds, so a formally empty shell has one too.", "Energies are from the Fermi level, and states are counted down to −12 eV, or −17 for Ba 5p, In 5s and In 5p. A shell may have gaps between its marks, so its centre is a mean and needn't be a level. Weight in a distant band can pull a mark far out, and the centre too.", "Densities of states are of both spins, and are converged to about 5%, except beside narrow peaks and in dips. Those at the Fermi level are averaged over about 0.1 eV, so beside a steep edge they take in its tail.", "The rest of the states lies in shells that aren't named, such as most elements' outer s, or in no orbital, as between the atoms. Most metals' empty p shells aren't projected on, so their neighbours' counts and shares take in part of that weight.", "The empty d shell of Ba is projected on for the shares, and not for the counts.", "The d shell of Ba is wide enough to take in part of the neighbours' states, so its weight at the Fermi level can be too high.", "These states are calculated without spin–orbit coupling, which would split Ba 5p and In 5p."], "structure": {"cell": {"a": 9.007, "c": 4.378}, "sites": [["Ba", "1a", 0, 0, 0], ["Pd", "2c", "1/3", "2/3", 0], ["In", "3f", 0.5, 0, 0], ["In", "6m", 0.206, 0.412, 0.5]], "relaxed_in": "r²SCAN", "starting_structure": "a calculated one from the Alexandria database"}, "values": {"filled_shells": {"Ba 5p": {"electrons_per_atom": 6.0, "centre_eV": -14.89, "lower_mark_eV": -15.1, "upper_mark_eV": -14.8}, "Pd 4d": {"electrons_per_atom": 9.3, "centre_eV": -3.97, "lower_mark_eV": -5.2, "upper_mark_eV": -2.5}, "In 5s": {"electrons_per_atom": 1.2, "centre_eV": -5.52, "lower_mark_eV": -8.7, "upper_mark_eV": -1.4}, "In 5p": {"electrons_per_atom": 2.0, "centre_eV": -3.48, "lower_mark_eV": -7.7, "upper_mark_eV": -0.8}}, "states_at_the_fermi_level_per_eV_per_atom": 0.39, "mean_states_per_eV_per_atom_in_ranges_from_the_fermi_level": {"−1.5 to 0 eV": 0.34, "−0.3 to 0 eV": 0.35, "0 to 0.3 eV": 0.42, "0 to 1.5 eV": 0.47}, "shares_at_the_fermi_level_percent": {"In 5p": 48, "In 5s": 28, "Ba 5d": 10, "Pd 4d": 10, "the rest": 5}, "states_at_the_fermi_level_per_eV_per_atom_of_its_element": {"Ba 5d": 0.45, "Pd 4d": 0.23, "In 5s": 0.15, "In 5p": 0.25}}, "ground_state": {"method": "r²SCAN", "program": "our DFT code", "energy_above_hull_meV_per_atom": 77, "magnetic_order": "none"}, "notes_on_the_results": {"notes": ["Within 1.5 eV of the Fermi level the density of states, per eV and atom and averaged over about 0.1 eV, is highest (0.65) at the upper end of that range. Within 1.5 eV of the Fermi level it is lowest (0.21) at −0.75 eV."]}, "run_times": {"this_property": ["Our DFT code, r²SCAN single point with density of states, 2 runs (12 atoms, 200 k-points, 1,215-point k-mesh for the density of states): 24 to 31 s each on 16 vCPUs (Intel Xeon).", "Of these, the runs added for the analysis of the shells (methods run: r²SCAN) used 6.4 vCPU-minutes.", "Of these, the runs added for the analysis of the Fermi level (methods run: r²SCAN) used 8.3 vCPU-minutes.", "A calculation may also rest on runs that weren't added for it."]}}